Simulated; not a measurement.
{"subject": "2H-MoSe₂ with Nb on 4.17% of the Mo sites (6.7×10²⁰ cm⁻³)", "series": ["Dopants on 4.17% of the Mo sites of 2H-MoSe₂ (6.7×10²⁰ cm⁻³)", "Nb on Mo in 2H-MoSe₂"], "host": {"name": "2H-MoSe₂", "space_group": "P6_3/mmc", "conventional_vectors_ang": {"a": [3.305, 0.0, 0.0], "b": [-1.653, 2.863, 0.0], "c": [0.0, 0.0, 13.093]}, "about": "Its lattice was relaxed beforehand in our DFT code, with r²SCAN+rVV10. It's the bulk layered crystal, and not a monolayer. Where the cell has several layers, only one holds a dopant.", "conduction_edge_at": "0.54 of the way from Γ to K", "valence_edge_at": "Γ"}, "cell": {"about": "One neutral dopant in a periodic cell with the undoped lattice, so the dopants form an ordered array, all of them substitutional, with no pairs, clusters or compensating defects. It doesn't show whether so much can be dissolved, or how much of it would be active in a real sample. In particular, one neutral dopant can't form a negative DX centre by taking another's electron.", "formula": "Mo23Se48Nb", "nearest_dopants_apart_ang": 11.4, "vectors_ang": [[9.916, -5.725, 0.0], [0.0, -11.45, 0.0], [0.0, 0.0, -13.093]]}, "structure": {"method": "r²SCAN+rVV10 in VASP 6.6.1 (our patched build), on a k-mesh of 3×3×3, through Γ, with our own optimiser. PBEsol first relaxed 6 starts with no symmetry in a cell of 72 atoms: the dopant on its site, with its neighbours moved out or in, with a bond broken in either of two ways, and shaken. r²SCAN+rVV10 then relaxed the lowest few there, each with the symmetry that it nearly had, and the best once more with no symmetry and a bond stretched. A form with less symmetry is taken only if it's lower by about 0.03 eV. In r²SCAN+rVV10, a dopant whose valence differs from the replaced atom's began with a moment, and unless one is given lost it, or was lower without it. A hybrid's own relaxation, which wasn't run, might trap a carrier that this leaves free.", "site": "Mo site, beside 6 Se", "point_group": "-6m2", "keeps_the_site's_symmetry": true, "dopant's_move_ang": 0.0, "bonds_ang": ["Se 2.567", "Se 2.567", "Se 2.567", "Se 2.567", "Se 2.567", "Se 2.567"], "the_replaced_atom's_bonds_ang": ["Se 2.530", "Se 2.530", "Se 2.530", "Se 2.530", "Se 2.530", "Se 2.530"], "atoms_near_the_dopant_ang": ["Nb 0.000 0.000 0.000", "Se 1.684 -0.972 1.675", "Se 1.684 -0.972 -1.675", "Se -1.684 -0.972 1.675", "Se -1.684 -0.972 -1.675", "Se 0.000 1.945 1.675", "Se 0.000 1.945 -1.675", "Mo 1.669 -2.874 0.000", "Mo 1.655 2.882 0.000", "Mo 3.324 -0.008 0.000", "Mo -3.324 -0.008 0.000", "Mo -1.669 -2.874 0.000", "Mo -1.655 2.882 0.000", "Se 3.299 1.904 1.654", "Se 3.299 1.904 -1.654", "Se -3.299 1.905 1.654", "Se -3.299 1.905 -1.654", "Se 0.000 -3.809 1.654", "Se 0.000 -3.809 -1.654"]}, "lattice_strain": {"method": "r²SCAN+rVV10 in VASP 6.6.1 (our patched build): the doped cell's stress, less the undoped cell's and corrected for the plane waves' cutoff and the forces left on its atoms, over the host's stiffness. This is the strain that would free the cell, to first order, averaged over the dopant's orientations. It includes the free carriers' own effect. The bands below are at the undoped lattice, and the gap's further change is the undoped host's under this strain, in r²SCAN+rVV10.", "known_error": "Against measured lattices, for 17 dopants in Si, Ge, diamond, GaAs, GaSb and two oxides, the median error in the strain over the dopants' density was 0.25 Å³, or 9%, with every sign right, which passed our check. In those oxides, Nb's in SrTiO₃ was 1% too large, and Sn's in In₂O₃ 37% too small. It has no layered host. ", "mean_linear_strain_percent": -0.026, "by_axis_percent": {"across c": 0.33, "along c": -0.739}, "linear_strain_over_the_dopants'_density_ang3": -0.39, "gap's_further_change_eV": -0.042}, "bands": {"method": "Each method is a self-consistent run in VASP 6.6.1 (our patched build) on the structure above, with a Gaussian smearing of 0.08 eV and no spin–orbit coupling. Our own script unfolds its orbitals by projecting them on the host's Bloch states. A doped cell's band edge is where most of the weight of the host's edge state has gone, so the dopant's own states may lie in the gap beyond it. Where the dopant splits degenerate states, an edge or valley is the mean of those that fold onto one k-point of the cell. Changes are from the same cell with no dopant, and an edge's own shift is against the mean potential at the cores of the host's atoms beyond the dopant's neighbours. A share on an atom is that of the weight within all the atoms' spheres. Carriers count as free where over half of their orbital (or 35%, if that gives a whole number of them) lies on the host's few states nearest the edge, or nearly all on its nearest dozen, and the edge itself holds some. Two filled orbitals that share one such state evenly count as one. The plane waves reach 330 eV, with the PAW files Mo_sv, Nb_sv and Se_GW. The undoped host's Fermi surface for that many carriers comes from fine k-meshes of its primitive cell, in the same method, at 0 K, and gives the rigid bands' values. The unfolded band's shift and slope at 4 pairs of k-points then give the values with the dopant, and those with the same carriers in a uniform background in its place. Those points lie away from the array's Bragg planes, on HSE06's surface for the nearest of 0.5, 1, 2 or 3 carriers in the cell. An ordered array also slows an orbital just by mixing in the host's states that it folds nearby, as a random alloy wouldn't. So the slope is divided by that which the same mixture of up to 14 of the nearest would have in the rigid bands. The Fermi level and the edges keep the array's repulsion between those states, except among nearly level ones, whose mean is taken. The optical mass is ne²/ε₀ωp², with ωp unscreened, so a measured plasma edge lies lower by about √ε∞. It has no enhancement by phonons. None of these functionals has the carriers' dynamical screening, which narrows a real doped crystal's gap, and only the hybrid has part of their exchange.", "known_error": "The masses missed our check against measured plasma energies: for 10 pairs of host and dopant, HSE06's median error was 32%, and the meta-GGAs' 19 to 34%. In HSE06, Mo in In₂O₃ got no mass, and counts as a miss. P in Ge was within 1%, Sn in In₂O₃ about 10% too light, C in GaAs 45% too heavy, and Nb in SrTiO₃ 65% too light. Two labs' masses for Al in ZnO themselves differ by a factor of 1.8. The rise of the absorption edge, or of the Fermi level over the valence edge, missed our check: for 10 donors in oxides and GaN, HSE06's was always above the measured one, by a median of 0.24 eV, or 82%, and the meta-GGAs' by 0.23 to 0.29 eV. It had the right order in 39 of the 41 pairs of one lab's samples that differ by over 0.05 eV. The gap's narrowing by carriers missed our check: for Si in β-Ga₂O₃ and Zn in GaAs, HSE06 gave only about 12% of that inferred from measurements, and the meta-GGAs about 5%. In our tests on F in ZnO and Al in Si, a cutoff of 620 eV with finer grids moved the meta-GGAs' change of gap, Fermi level and mass by at most 1%. For Al in 54 atoms of Si, a finer k-mesh moved HSE06's by 3%, 1% and under 1%. The array's shape matters. For 147 dopants in two shapes of cell, scaled to one concentration, r²SCAN's change of gap differed by a median of 0.012 eV (28% of it), and for one in ten by over 0.04 eV, or more than its own size. Between two shapes of cell, for 120 donors and acceptors in r²SCAN, the dopant's effect on the Fermi level differed by a median of 0.006 eV (2% of its depth), and for one in ten by over 0.04 eV (9%). Its effect on the mass differed by under 4% of the mass for nine in ten. ", "HSE06, a screened hybrid": {"k_mesh": "2×2×2, shifted off Γ", "spin": "It was run without spin.", "outcome": "Each dopant gives 1 free hole to the host's valence band, or 6.7×10²⁰ cm⁻³.", "undoped_gap_eV": 1.388, "gap_change_eV": -0.066, "conduction_edge": {"shift_eV": 0.036, "weight_kept_percent": 98, "on_the_dopant_percent": 0.6}, "valence_edge": {"shift_eV": 0.103, "weight_kept_percent": 97, "on_the_dopant_percent": 3.0}, "next_valleys": [{"band": "conduction", "at": "0.25 of the way from K to H", "from_the_edge_when_undoped_eV": 0.17, "change_eV": 0.011}, {"band": "valence", "at": "K", "from_the_edge_when_undoped_eV": 0.272, "change_eV": -0.025}], "free_holes": {"with_the_dopant": {"fermi_level_below_the_valence_edge_eV": 0.285, "fermi_level_below_the_conduction_edge_eV": 1.607, "optical_mass_in_electron_masses": 0.899, "unscreened_plasma_energy_eV": 1.02}, "undoped_in_a_uniform_background": {"gap_change_eV": -0.033, "fermi_level_below_the_valence_edge_eV": 0.32, "optical_mass_in_electron_masses": 0.861, "unscreened_plasma_energy_eV": 1.04}, "undoped_with_rigid_bands": {"fermi_level_below_the_valence_edge_eV": 0.303, "optical_mass_in_electron_masses": 0.887, "optical_mass_by_axis": {"across c": 0.805, "along c": 1.12}, "unscreened_plasma_energy_eV": 1.02, "states_at_the_fermi_level_per_eV_cm3": 5e+21}}, "band_at_the_fermi_surface": {"slope_over_the_undoped_band's": 0.99, "at_each_pair_of_k_points": [0.97, 0.99, 0.99, 0.99], "with_only_the_seven_nearest_put_down_to_the_array": 0.94, "with_the_array's_own_slowing": 0.91, "weight_kept_percent": 83, "on_the_dopant_percent": 5.6, "mostly_in_its_shell": "d", "on_the_replaced_atom_when_undoped_percent": 3.2}}, "r²SCAN, a meta-GGA": {"k_mesh": "5×5×5, through Γ", "spin": "It was run without spin.", "outcome": "Each dopant gives 1 free hole to the host's valence band, or 6.7×10²⁰ cm⁻³.", "undoped_gap_eV": 0.998, "gap_change_eV": -0.031, "conduction_edge": {"shift_eV": 0.034, "weight_kept_percent": 98, "on_the_dopant_percent": 0.5}, "valence_edge": {"shift_eV": 0.065, "weight_kept_percent": 97, "on_the_dopant_percent": 3.1}, "next_valleys": [{"band": "conduction", "at": "0.25 of the way from K to H", "from_the_edge_when_undoped_eV": 0.179, "change_eV": 0.013}, {"band": "valence", "at": "K", "from_the_edge_when_undoped_eV": 0.323, "change_eV": -0.06}], "free_holes": {"with_the_dopant": {"fermi_level_below_the_valence_edge_eV": 0.25, "fermi_level_below_the_conduction_edge_eV": 1.217, "optical_mass_in_electron_masses": 1.03, "unscreened_plasma_energy_eV": 0.948}, "undoped_in_a_uniform_background": {"gap_change_eV": 0.009, "fermi_level_below_the_valence_edge_eV": 0.285, "optical_mass_in_electron_masses": 0.982, "unscreened_plasma_energy_eV": 0.972}, "undoped_with_rigid_bands": {"fermi_level_below_the_valence_edge_eV": 0.287, "optical_mass_in_electron_masses": 0.979, "optical_mass_by_axis": {"across c": 0.896, "along c": 1.2}, "unscreened_plasma_energy_eV": 0.973, "states_at_the_fermi_level_per_eV_cm3": 3.8e+21}, "rigid_bands'_change_with_spin_orbit_coupling": {"fermi_level's_depth_eV": 0.0, "optical_mass_percent": 0}}, "band_at_the_fermi_surface": {"slope_over_the_undoped_band's": 0.95, "at_each_pair_of_k_points": [0.93, 0.95, 0.95, 0.95], "with_only_the_seven_nearest_put_down_to_the_array": 0.91, "with_the_array's_own_slowing": 0.87, "weight_kept_percent": 81, "on_the_dopant_percent": 5.9, "mostly_in_its_shell": "d", "on_the_replaced_atom_when_undoped_percent": 3.2}}, "TASK, a meta-GGA made for band gaps": {"k_mesh": "5×5×5, through Γ", "spin": "It was run without spin.", "outcome": "Each dopant gives 1 free hole to the host's valence band, or 6.7×10²⁰ cm⁻³.", "undoped_gap_eV": 1.223, "gap_change_eV": -0.043, "conduction_edge": {"shift_eV": 0.031, "weight_kept_percent": 97, "on_the_dopant_percent": 0.4}, "valence_edge": {"shift_eV": 0.074, "weight_kept_percent": 96, "on_the_dopant_percent": 3.3}, "next_valleys": [{"band": "conduction", "at": "0.25 of the way from K to H", "from_the_edge_when_undoped_eV": 0.032, "change_eV": 0.019}, {"band": "valence", "at": "K", "from_the_edge_when_undoped_eV": 0.33, "change_eV": -0.064}], "free_holes": {"with_the_dopant": {"fermi_level_below_the_valence_edge_eV": 0.263, "fermi_level_below_the_conduction_edge_eV": 1.442, "optical_mass_in_electron_masses": 0.985, "unscreened_plasma_energy_eV": 0.97}, "undoped_in_a_uniform_background": {"gap_change_eV": 0.006, "fermi_level_below_the_valence_edge_eV": 0.304, "optical_mass_in_electron_masses": 0.93, "unscreened_plasma_energy_eV": 0.999}, "undoped_with_rigid_bands": {"fermi_level_below_the_valence_edge_eV": 0.305, "optical_mass_in_electron_masses": 0.927, "optical_mass_by_axis": {"across c": 0.854, "along c": 1.12}, "unscreened_plasma_energy_eV": 1.0, "states_at_the_fermi_level_per_eV_cm3": 3.7e+21}}, "band_at_the_fermi_surface": {"slope_over_the_undoped_band's": 0.94, "at_each_pair_of_k_points": [0.92, 0.94, 0.94, 0.94], "with_only_the_seven_nearest_put_down_to_the_array": 0.89, "with_the_array's_own_slowing": 0.85, "weight_kept_percent": 78, "on_the_dopant_percent": 6.2, "mostly_in_its_shell": "d", "on_the_replaced_atom_when_undoped_percent": 3.2}}, "LAK, a meta-GGA made for gaps and bonding": {"k_mesh": "5×5×5, through Γ", "spin": "It was run without spin.", "outcome": "Each dopant gives 1 free hole to the host's valence band, or 6.7×10²⁰ cm⁻³.", "undoped_gap_eV": 1.062, "gap_change_eV": -0.037, "conduction_edge": {"shift_eV": 0.035, "weight_kept_percent": 98, "on_the_dopant_percent": 0.5}, "valence_edge": {"shift_eV": 0.072, "weight_kept_percent": 96, "on_the_dopant_percent": 3.1}, "next_valleys": [{"band": "conduction", "at": "0.25 of the way from K to H", "from_the_edge_when_undoped_eV": 0.172, "change_eV": 0.015}, {"band": "valence", "at": "K", "from_the_edge_when_undoped_eV": 0.315, "change_eV": -0.054}], "free_holes": {"with_the_dopant": {"fermi_level_below_the_valence_edge_eV": 0.256, "fermi_level_below_the_conduction_edge_eV": 1.282, "optical_mass_in_electron_masses": 1.02, "unscreened_plasma_energy_eV": 0.953}, "undoped_in_a_uniform_background": {"gap_change_eV": 0.002, "fermi_level_below_the_valence_edge_eV": 0.293, "optical_mass_in_electron_masses": 0.969, "unscreened_plasma_energy_eV": 0.979}, "undoped_with_rigid_bands": {"fermi_level_below_the_valence_edge_eV": 0.292, "optical_mass_in_electron_masses": 0.968, "optical_mass_by_axis": {"across c": 0.896, "along c": 1.15}, "unscreened_plasma_energy_eV": 0.979, "states_at_the_fermi_level_per_eV_cm3": 3.9e+21}}, "band_at_the_fermi_surface": {"slope_over_the_undoped_band's": 0.95, "at_each_pair_of_k_points": [0.93, 0.95, 0.95, 0.95], "with_only_the_seven_nearest_put_down_to_the_array": 0.9, "with_the_array's_own_slowing": 0.87, "weight_kept_percent": 81, "on_the_dopant_percent": 5.9, "mostly_in_its_shell": "d", "on_the_replaced_atom_when_undoped_percent": 3.2}}, "agreement": "The methods agree on the number of free carriers. At the undoped lattice the gap narrows in HSE06, r²SCAN, TASK and LAK. Against the rigid bands', the optical mass changes by no more than 8% in HSE06, r²SCAN, TASK and LAK."}, "run_times": ["PBEsol relaxation of a doped cell in VASP, 6 runs (72 atoms): 568 to 1,258 s each on 16 vCPUs (AMD EPYC, Intel Xeon).", "r²SCAN+rVV10 relaxation of a doped cell in VASP, 2 runs (72 atoms): 1,046 to 3,887 s each on 32 vCPUs (AMD EPYC).", "r²SCAN bands of the doped cell in VASP (72 atoms): 1,166 s on 32 vCPUs (AMD EPYC).", "r²SCAN+rVV10 stress of the doped cell in VASP (72 atoms): 1,670 s on 32 vCPUs (AMD EPYC).", "r²SCAN+rVV10 stress of the undoped cell in VASP (72 atoms): 1,333 s on 32 vCPUs (AMD EPYC).", "r²SCAN bands of the undoped cell in VASP (72 atoms): 838 s on 32 vCPUs (AMD EPYC).", "r²SCAN bands of the undoped cell with carriers in a uniform background in VASP (72 atoms): 696 s on 32 vCPUs (AMD EPYC).", "TASK bands of the doped cell in VASP (72 atoms): 1,149 s on 32 vCPUs (AMD EPYC).", "TASK bands of the undoped cell in VASP (72 atoms): 1,360 s on 32 vCPUs (AMD EPYC).", "TASK bands of the undoped cell with carriers in a uniform background in VASP (72 atoms): 1,336 s on 32 vCPUs (AMD EPYC).", "LAK bands of the doped cell in VASP (72 atoms): 1,242 s on 32 vCPUs (AMD EPYC).", "LAK bands of the undoped cell in VASP (72 atoms): 1,387 s on 32 vCPUs (AMD EPYC).", "LAK bands of the undoped cell with carriers in a uniform background in VASP (72 atoms): 1,643 s on 32 vCPUs (AMD EPYC).", "HSE06 bands of the doped cell in VASP (72 atoms): 8,349 s on 32 vCPUs (AMD EPYC).", "HSE06 bands of the undoped cell in VASP (72 atoms): 7,641 s on 32 vCPUs (Intel Xeon).", "HSE06 bands of the undoped cell with carriers in a uniform background in VASP (72 atoms): 9,542 s on 32 vCPUs (AMD EPYC)."]}